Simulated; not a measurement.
{"formula": "Y4ZnIn", "space_group": "P4/mmm", "property": "orbital make-up of the electronic states", "method": {"name": "r²SCAN, with Löwdin's projections of the states", "program": "our DFT code", "known_error": "In our tests on 61 crystals, our DFT code and VASP agreed within 0.05 eV on a centre and 1 point on a share nine times in ten, but another choice of orbitals often changes a share by 10 to 60% of itself, and typically moves a centre by 0.1 eV, or by 0.3 for an early metal's d and 0.7 for a metal's p."}, "notes": ["Our DFT code projects the states on free atoms' orbitals, made orthogonal by Löwdin's method, and our own script averages over energy, so counts and shares are approximate.", "A shell's centre is the mean energy of the middle 80% of its filled states, over all its element's atoms, and its marks are the means around their 10% and 90% points. Its count includes its share of the bonds, so a formally empty shell has one too.", "In our tests against measurement (in arXiv:1505.05245 and arXiv:2007.11150), r²SCAN put the d states of Zn and Cd 1.6 to 3.2 eV too high.", "Energies are from the Fermi level, and states are counted down to −17 eV. A shell may have gaps between its marks, so its centre is a mean and needn't be a level. Weight in a distant band can pull a mark far out, and the centre too.", "Densities of states are of both spins, and are converged to about 5%, except beside narrow peaks and in dips. Those at the Fermi level are averaged over about 0.1 eV, so beside a steep edge they take in its tail.", "The rest of the states lies in shells that aren't named, such as most elements' outer s, or in no orbital, as between the atoms. Most metals' empty p shells aren't projected on, so their neighbours' counts and shares take in part of that weight.", "The d shell of Y is wide enough to take in part of the neighbours' states, so its weight in the filled states and at the Fermi level can be too high.", "These states are calculated without spin–orbit coupling, which would split In 5p.", "The remaining notes are on the crystal's structure and ground state.", "r²SCAN can give a metal moments that are too large, or that the real one lacks, and can choose the wrong order."], "values": {"filled_shells": {"Y 4d": {"electrons_per_atom": 2.1, "centre_eV": -1.26, "lower_mark_eV": -3.8, "upper_mark_eV": -0.2}, "Zn 3d": {"electrons_per_atom": 9.9, "centre_eV": -7.1, "lower_mark_eV": -7.2, "upper_mark_eV": -7.0}, "In 5s": {"electrons_per_atom": 1.2, "centre_eV": -5.68, "lower_mark_eV": -7.1, "upper_mark_eV": -3.0}, "In 5p": {"electrons_per_atom": 2.4, "centre_eV": -1.87, "lower_mark_eV": -4.6, "upper_mark_eV": -0.5}}, "states_at_the_fermi_level_per_eV_per_atom": 0.62, "mean_states_per_eV_per_atom_in_ranges_from_the_fermi_level": {"−1.5 to 0 eV": 0.92, "−0.3 to 0 eV": 0.89, "0 to 0.3 eV": 0.62, "0 to 1.5 eV": 0.81}, "shares_at_the_fermi_level_percent": {"Y 4d": 74, "In 5p": 8, "the rest": 17}, "states_at_the_fermi_level_per_eV_per_atom_of_its_element": {"Y 4d": 0.69, "Zn 3d": 0.013, "In 5s": 0.013, "In 5p": 0.3}}, "structure": {"cell": {"a": 3.666, "c": 12.418}, "sites": [["Y", "2g", 0, 0, 0.3412], ["Y", "2h", 0.5, 0.5, 0.1399], ["Zn", "1a", 0, 0, 0], ["In", "1d", 0.5, 0.5, 0.5]], "relaxed_in": "r²SCAN", "starting_structure": "a calculated one from the Alexandria database"}, "ground_state": {"method": "r²SCAN", "program": "our DFT code", "energy_above_hull_meV_per_atom": 53, "magnetic_order": "antiferromagnetic"}, "notes_on_the_results": {"notes": ["Within 1.5 eV of the Fermi level the density of states, per eV and atom and averaged over about 0.1 eV, is highest (1.25) at +0.90 eV. Within 1.5 eV of the Fermi level it is lowest (0.53) at +0.50 eV."]}, "run_times": {"this_property": ["Our DFT code, r²SCAN single point with density of states (6 atoms, 300 k-points, 1,944-point k-mesh for the density of states, spin-polarised): 39 s on 16 vCPUs (AMD EPYC)."]}}